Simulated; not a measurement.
{"formula": "Rb3MgGe2Br9", "space_group": "P-3m1", "property": "Bader charges", "method": {"name": "r²SCAN+rVV10, with Bader's analysis of the density", "program": "our DFT code", "known_error": "In our tests on over 100 crystals, our DFT code's and VASP's mean charges of an element differed by 0.01 e in the median, and by about 0.3 e at most, in perchlorates, where our DFT code's match a calculation with all the electrons."}, "notes": ["Sites are numbered by element in the order of the structure's list, and are given only where an element's atoms differ by 0.05 e or more.", "A Bader charge is not an oxidation state: in a salt it's usually smaller, and in an alloy it also counts how the atoms share the space.", "Our own script averages the atoms' charges, and gives any maximum of the density on a bond between two like atoms of a non-metal or metalloid to those atoms.", "The remaining notes are on the crystal's structure and ground state.", "The gap of a halide in r²SCAN+rVV10 is typically 25 to 35% too narrow, by our tests."], "structure": {"cell": {"a": 7.659, "c": 9.378}, "sites": [["Rb", "1a", 0, 0, 0], ["Rb", "2d", "1/3", "2/3", 0.3398], ["Mg", "1b", 0, 0, 0.5], ["Ge", "2d", "1/3", "2/3", 0.8323], ["Br", "3e", 0.5, 0, 0], ["Br", "6i", 0.1629, 0.8371, 0.663]], "relaxed_in": "r²SCAN+rVV10", "starting_structure": "a calculated one from the Alexandria database"}, "values": {"mean_charges_e": {"Rb": 0.88, "Mg": 1.71, "Ge": 1.03, "Br": -0.71}, "charges_of_unlike_sites_e": {"Br1": -0.62, "Br2": -0.76}, "mean_basin_volumes_Å3": {"Rb": 30.8, "Mg": 5.9, "Ge": 16.4, "Br": 38.4}}, "ground_state": {"method": "r²SCAN+rVV10", "program": "our DFT code", "energy_above_hull_meV_per_atom": 37, "magnetic_order": "none"}, "run_times": {"this_property": ["Our DFT code, r²SCAN+rVV10 single point with Bader charges (15 atoms, 100 k-points): 42 s on 4 vCPUs (Intel Xeon)."]}}